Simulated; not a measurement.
{"formula": "SrRuO4", "space_group": "I4_1/a", "property": "surface energy and band edges", "of": {"face": "(1 0 1)", "termination": "Sr, with O at 0.16 Å beneath it as cut"}, "method": {"name": "r²SCAN on a slab, with HSE06 for the band edges that are marked so", "program": "our DFT code", "known_error": "Magnets with a gap are untested, and on ten faces of other crystals ionisation energies were on average 0.8 eV too low in r²SCAN and 0.4 eV off in HSE06, and up to 1.7 and 1.1 too low."}, "notes": ["The slab was started in the crystal's magnetic order, and no other was tried at the face.", "The band edges are the crystal's own, and leave out the face's states in the gap.", "The moments are sizes, for each element's outermost atoms, however deep those lie. Each is within a sphere whose radius is about 0.4 of its atom's shortest bond, so a change in that bond at the face changes the value by that alone.", "The cut breaks 16.9 Sr–O (2.59 Å) bonds per nm², for the two new faces together.", "The slab's atoms weren't shaken in DFT, so any distortion that orders the orbitals at the face may have been missed. In our tests with a U on six faces whose ions have a choice of orbitals, shaking lowered two surface energies, by 12 and 23%.", "The slab is bare and stoichiometric. A learned potential (PET-OMat) chose its cut and starting positions, from which r²SCAN relaxed it, with its middle held. A reconstruction may have been missed.", "The remaining notes are on the crystal's structure and ground state.", "r²SCAN can choose the wrong magnetic order, or give one to a crystal that really has none."], "caution": "The crystal's structure or ground state is in some doubt; see the notes after the results.", "structure": {"origin_choice": 2, "cell": {"a": 5.379, "c": 12.095}, "sites": [["Sr", "4a", 0, 0.25, 0.125], ["Ru", "4b", 0, 0.25, 0.625], ["O", "16f", 0.1367, 0.0101, 0.7052]], "relaxed_in": "r²SCAN", "starting_structure": "a calculated one from the Open Quantum Materials Database", "slab": {"atoms": 120, "thickness_A": 24.6, "surface_cell": {"a": 7.14, "b": 10.44, "gamma": 107.2}}}, "values": {"surface_energy_J_per_m2": 0.63, "ionisation_energy_eV": 4.26, "electron_affinity_eV": 3.37, "ionisation_energy_hse06_eV": 5.3, "electron_affinity_hse06_eV": 3.12, "gap_at_face_eV": 0.76, "filled_surface_states_above_valence_top_eV": 0.13, "tensile_surface_stress_averaged_over_directions_N_per_m": 0.2, "outer_atoms_move_out_from_slab_middle_A": {"Sr": -0.33}, "moment_within_spheres_of_topmost_atoms_μB": {"Ru": 0.78}, "their_moment_within_spheres_in_the_crystal_μB": {"Ru": 0.8}}, "ground_state": {"method": "r²SCAN", "program": "our DFT code", "energy_above_hull_meV_per_atom": 0, "magnetic_order": "antiferromagnetic"}, "notes_on_the_results": {"notes": ["Another cut of this face gives 0.7 J/m².", "The remaining notes are on the crystal's structure and ground state.", "An estimate puts this formula's other structure higher. It rests on a stored DFT result in VASP's r²SCAN, shifted by a fit to the scale of our DFT code's r²SCAN. Only the shift depends on a structure that a learned potential relaxed.", "Without a U, the gap in r²SCAN of a compound with moments on an open d shell can be several times too narrow.", "The ground state leaves out spin–orbit coupling, which is strong on Ru, and can change or remove the moments, and with them the order and any gap."]}, "run_times": {"this_property": ["The learned potential PET-OMat, first guess at the structure, which DFT may not use (24 atoms): 9 s on 4 vCPUs (AMD EPYC).", "The learned potential PET-OMat, screening and relaxations of candidate slabs, 4 runs: from 3.0 min (at most 96 atoms, 1 face) to 11 min (at most 200 atoms, 5 faces) on 16 vCPUs (AMD EPYC), summing to 28 min.", "Our DFT code, r²SCAN relaxation in a fixed cell, 9 runs (spin-polarised, cell with vacuum): from 82 s (48 atoms, 9 k-points, 13 steps) to 6.4 min (120 atoms, 12 k-points, 7 steps) on 16 vCPUs, summing to 25 min.", "Our DFT code, r²SCAN single point, 16 runs (spin-polarised): from 23 s (24 atoms, 84 k-points) to 2.5 min (120 atoms, 12 k-points, cell with vacuum) on 16 vCPUs (AMD EPYC), summing to 17 min.", "Our DFT code, r²SCAN single point with band energies, 6 runs (spin-polarised): from 11 s (24 atoms, 3×3×3 k-mesh, bands at 1 k-point) to 4.8 min (120 atoms, 12 k-points, bands at 17 k-points, cell with vacuum) on 16 vCPUs (AMD EPYC), summing to 14 min.", "Our DFT code, HSE06 single point with band energies (24 atoms, 3×3×3 k-mesh, bands at 1 k-point, spin-polarised): 58 s on 16 vCPUs (AMD EPYC).", "Our DFT code, HSE06 single point, 2 runs (48 atoms, 9 k-points, spin-polarised, cell with vacuum): 40 to 90 min each on 16 vCPUs.", "Our DFT code, HSE06 single point, 2 runs (72 atoms, 6 k-points, spin-polarised, cell with vacuum): 65 to 81 min each on 32 vCPUs (AMD EPYC).", "Together these used 135 vCPU-hours.", "These runs were for 5 cuts of its faces together."]}}